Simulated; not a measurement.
{"formula": "Ba2AgOsO6", "space_group": "I4/m", "property": "orbital make-up of the electronic states", "method": {"name": "r²SCAN, with Löwdin's projections of the states", "program": "our DFT code", "known_error": "In our tests on 61 crystals, our DFT code and VASP agreed within 0.05 eV on a centre and 1 point on a share nine times in ten, but another choice of orbitals often changes a share by 10 to 60% of itself, and typically moves a centre by 0.1 eV, or by 0.3 for an early metal's d and 0.7 for a metal's p."}, "notes": ["Our DFT code projects the states on free atoms' orbitals, made orthogonal by Löwdin's method, and our own script averages over energy, so counts and shares are approximate.", "A shell's centre is the mean energy of the middle 80% of its filled states, over all its element's atoms, and its marks are the means around their 10% and 90% points. Its count includes its share of the bonds, so a formally empty shell has one too.", "What a shell has below the lowest energy that is counted, as in the 2s bands of N, O and F, is left out, so its count can be short.", "Energies are from the valence-band top, and states are counted down to −12 eV, or −17 for Ba 5p. A shell may have gaps between its marks, so its centre is a mean and needn't be a level. Weight in a distant band can pull a mark far out, and the centre too.", "The shares of the highest filled and the lowest empty state are means over any states that are degenerate with them. Those within 0.3 eV can differ, since a flatter band nearby can outweigh that state.", "The rest of the states lies in shells that aren't named, such as most elements' outer s, or in no orbital, as between the atoms. Most metals' empty p shells aren't projected on, so their neighbours' counts and shares take in part of that weight.", "The empty d shell of Ba is projected on for the shares, and not for the counts.", "The d shell of Ba is wide enough to take in part of the neighbours' states, so its weight in the filled states can be too high.", "These states are calculated without spin–orbit coupling, which would split Ba 5p and Os 5d.", "The remaining notes are on the crystal's structure and ground state.", "The magnetic orders were compared without spin–orbit coupling, which is strong on Os, and can change which is lowest.", "r²SCAN can choose the wrong magnetic order, or give one to a crystal that really has none."], "caution": "The crystal's structure or ground state is in some doubt; see the notes after the results.", "values": {"filled_shells": {"Ag 4d": {"electrons_per_atom": 9.8, "centre_eV": -2.65, "lower_mark_eV": -4.5, "upper_mark_eV": -1.0}, "Ba 5p": {"electrons_per_atom": 5.9, "centre_eV": -12.06, "lower_mark_eV": -12.3, "upper_mark_eV": -11.1}, "Os 5d": {"electrons_per_atom": 4.8, "centre_eV": -6.18, "lower_mark_eV": -7.1, "upper_mark_eV": -1.8}, "O 2p": {"electrons_per_atom": 5.0, "centre_eV": -3.58, "lower_mark_eV": -6.6, "upper_mark_eV": -1.5}}, "shares_within_0.3_eV_of_the_valence_band_top_percent": {"O 2p": 46, "Os 5d": 43, "Ba 5d": 6, "Ag 4d": 2, "the rest": 4}, "shares_within_0.3_eV_of_the_conduction_band_bottom_percent": {"Os 5d": 45, "O 2p": 43, "Ba 5d": 5, "Ag 4d": 3, "the rest": 4}, "shares_of_the_highest_filled_state_percent": {"Os 5d": 44, "O 2p": 43, "Ba 5d": 6, "Ag 4d": 5, "the rest": 3}, "shares_of_the_lowest_empty_state_percent": {"Os 5d": 49, "O 2p": 40, "Ba 5d": 4, "the rest": 7}}, "structure": {"cell": {"a": 5.834, "c": 8.732}, "sites": [["Ag", "2a", 0, 0, 0], ["Ba", "4d", 0, 0.5, 0.25], ["Os", "2b", 0, 0, 0.5], ["O", "4e", 0, 0, 0.2805], ["O", "8h", 0.2251, 0.3325, 0]], "relaxed_in": "r²SCAN", "starting_structure": "a calculated one, made by putting other elements into a structure from the Materials Project or the Crystallography Open Database and relaxing it with the learned potential PET-OMat"}, "ground_state": {"method": "r²SCAN", "program": "our DFT code", "energy_above_hull_meV_per_atom": 40, "magnetic_order": "antiferromagnetic"}, "notes_on_the_results": {"notes": ["The highest energy at which Ba 5p holds most of the states is −11.84 eV, and the next band begins 4.20 eV above that.", "The remaining notes are on the crystal's structure and ground state.", "In its magnetic order, a distortion strains the crystal by up to 1.0% and shifts atoms by up to 0.02 Å, which is averaged out in the structure that is given.", "Without a U, the gap in r²SCAN of a compound with moments on an open d shell can be several times too narrow."]}, "run_times": {"this_property": ["Our DFT code, r²SCAN single point with density of states, 2 runs (20 atoms, 100 k-points, 567-point k-mesh for the density of states, spin-polarised): 2.9 to 3.2 min each on 16 vCPUs (Intel Xeon).", "Of these, the runs added for the analysis of the shells (methods run: r²SCAN) used 51 vCPU-minutes.", "Of these, the runs added for the analysis of the band edges (methods run: r²SCAN) used 46 vCPU-minutes.", "A calculation may also rest on runs that weren't added for it."]}}